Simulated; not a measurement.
{"fragment": "AlCl2F", "formula": "AlCl2F", "face": "NiAl(110)", "about": "Part of a network of reactions for the thermal atomic layer deposition of NiAl on itself. The slab was cut from the crystal at rev-vdW-DF2's lattice (a = 2.881 Å), and is 6.2 Å thick, with its lowest 50% of atoms held and Al and Ni outermost. In rev-vdW-DF2 it had the lowest surface energy of 8 endings of 5 low-index faces that aren't polar, each in its smallest cell, at chemical potentials midway between those of the film's equilibria with its two neighbouring solids. In rev-vdW-DF2's tests of this slab with Cl, CO and an adatom, a finer k-mesh than the energies' moved an energy of adsorption by up to 0.02 eV (1.2%), a wider cell (where the site was the same) by 0.01 eV (1.1%), and more held layers by 0.04 eV (2.9%), where the percentages are of those energies' mean size.", "method": "Plane-wave PAW DFT. rev-vdW-DF2 made the structures and vibrations, from starts that learned potentials proposed, and r²SCAN+rVV10, optB88-vdW and RPBE are single points on those structures. optB88-vdW is close kin to rev-vdW-DF2, so their agreement shows little, and RPBE has no dispersion, so it binds large fragments too weakly. A star marks what is adsorbed. Each fragment is alone in its cell on a clean face, where a film that grows is crowded and rough. Energies are electronic, with no zero-point energy unless they say so. The slab is Al32Ni32, with its lowest 32 atoms held, in a cell of 0.94 nm² by 22.5 Å, with a dipole correction. Its k-mesh is 2×2 shifted for structures and 3×3 for energies, which are extrapolated from a Gaussian smearing of 0.2 eV. Each energy had a search for lower electronic states. rev-vdW-DF2's also tested for a magnet, and the other methods have spin only where it found one. Free molecules and solids were relaxed in rev-vdW-DF2 too, in cells and meshes of their own, and each method has one cutoff for them and the slab. Atoms count as bonded within 1.22 times the sum of their covalent radii plus 0.1 Å, and hollows of different stacking aren't told apart. Wavenumbers are with the slab held still, so by the reduced mass the stretch of a bond to one of its atoms is too low, by up to about half where that atom is much the lighter.", "search": "The learned potential PET-MAD relaxed 112 starts, which were made by docking it at random sites. It then tried 64 changes to the lowest. Another learned potential relaxed 144 more starts. DFT relaxed 5 of the proposed structures.", "known_errors": ["Against 9 binding energies of H, O and small molecules on Ru, Rh and Ir, derived from measurements, the mean absolute error was 0.33 eV (29% of the mean size) in rev-vdW-DF2, 0.49 (43%) in r²SCAN+rVV10, 0.33 (29%) in optB88-vdW and 0.29 (25%) in RPBE. In rev-vdW-DF2, all of them were too strong. RPBE's error is mostly that of NH₃ and two alkanes, which it binds too weakly or not at all. In rev-vdW-DF2, 7 differences between them of over 0.2 eV (0.61 on average) were 25% off, and 100% had the right sign. So rev-vdW-DF2 missed our pass mark (0.2 eV and 25%, with differences under 50% off and 85% right in sign). Trends between faces are barely tested. No measured case had a halogen, a precursor or a large ligand, or was on Mo or a compound.", "In all 26 whole reactions that were checked against tabulated enthalpies (of metal halides, carbonyls and RuO₄), all four methods put the way from the gaseous precursor to the film too far uphill, by a mean 1.6 to 1.9 eV a molecule (47% to 57% of the mean size). Their spread doesn't show this error, and how it's shared among the steps is unknown.", "A random 75 early fragments were searched again, about three times as hard and from another seed. In rev-vdW-DF2 that found a state over 0.1 eV lower (3% of a mean formation energy) in 6 of them, by at most 0.8 eV. The larger ones among them had had about 50 to 65 starts on PET-MAD, where later ones have 112."], "first_starts_that_became_something_else_on_PET-MAD": {"AlClF* + Cl*": 11}, "adsorption_energy_eV": {"reaction": "AlCl2F(g) → AlCl2F*", "rev-vdW-DF2": -1.78, "r²SCAN+rVV10": -2.0, "optB88-vdW": -1.83, "RPBE": -0.95, "range": "1.05 eV, 64% of their mean size (0.22 eV without RPBE)", "signs": "agree"}, "formation_energy_eV": {"reaction": "Al(solid) + 2 HCl(g) + HF(g) → AlCl2F* + 1.5 H2(g)", "rev-vdW-DF2": -5.03, "r²SCAN+rVV10": -5.35, "optB88-vdW": -5.38, "RPBE": -4.05, "range": "1.33 eV, 27% of their mean size (0.35 eV without RPBE)", "signs": "agree"}, "desorption": {"about": "Whole, by detailed balance with an ideal gas, assuming that every collision sticks with no barrier, on 15 sites a nm². It may react sooner. The adsorbate's atoms vibrate harmonically on a rigid slab, with imaginary modes and those under 50 cm⁻¹ raised to that, which understates the entropy of what is loosely bound.", "°C": [200, 300, 400], "rev-vdW-DF2_zero_point_change_on_adsorbing_eV": 0.01, "free_energy_of_adsorption_at_10_Pa_eV": {"rev-vdW-DF2": [-0.47, -0.21, 0.04], "r²SCAN+rVV10": [-0.69, -0.43, -0.17], "optB88-vdW": [-0.53, -0.27, -0.01], "RPBE": [0.36, 0.62, 0.87]}, "log10_rate_constant_per_s": {"rev-vdW-DF2": [-1.2, 1.9, 4.1], "r²SCAN+rVV10": [-3.5, 0.0, 2.5], "optB88-vdW": [-1.7, 1.5, 3.7], "RPBE": [7.7, 9.3, 10.3], "range": [11.2, 9.3, 7.8], "range_without_RPBE": [2.3, 1.9, 1.6]}}, "in_rev-vdW-DF2": {"bonded": "Al to 2 Al and 1 Ni; Cl to 1 Al; F to 1 Al", "bonds_to_the_slab_Å": {"Al1–Ni(s)": [2.33], "Al1–Al(s)": [2.86, 3.06], "Cl3–Al(s)": [2.5], "F4–Al(s)": [1.91]}, "own_bonds_Å": {"Al1–Cl2": 2.11, "Al1–Cl3": 2.26, "Al1–F4": 1.82}, "bader_charge_e": -0.35, "bader_charges_e": {"Al1": 2.23, "Cl2": -0.81, "Cl3": -0.83, "F4": -0.95}, "work_function_eV": {"clean": 4.89, "with_it": 5.47}, "d_band_centre_of_the_bonded_atoms_when_clean_eV": -1.53, "largest_move_of_a_slab_atom_Å": 0.15, "wavenumbers_cm-1": "40 55 72 94 135 153 192 215 325 354 476 549", "poses_and_their_eV_above_it_on_the_structures_mesh": [["Al to 2 Al and 1 Ni; Cl to 1 Al; F to 1 Al", 0.0], ["Al to 2 Al and 1 Ni; Cl to 1 Al (×2)", 0.12]], "structure_Å": "Al1 0.00 0.00 2.08; Cl2 -0.86 1.15 3.63; Cl3 0.10 -2.20 2.61; F4 1.80 0.21 2.02; Al(s) 2.11 0.06 0.14; Al(s) 0.38 -2.32 0.13; Ni(s) -0.46 0.07 -0.21"}, "run_times": ["a search for a fragment's poses with the learned potential PET-MAD (68 atoms): 428 s on 16 vCPUs (AMD EPYC).", "relaxations with a learned potential, and not DFT (68 atoms): 6 s on one shared H100.", "rev-vdW-DF2 relaxation of a slab, 6 runs (64 to 68 atoms): 23 to 119 s each on 16 vCPUs (AMD EPYC, Intel Xeon).", "rev-vdW-DF2 single point on a slab, with a search for lower electronic states, 3 runs (64 to 68 atoms): 11 to 194 s each on 16 vCPUs (AMD EPYC).", "r²SCAN+rVV10 single point on a slab, with a search for lower electronic states, 2 runs (64 to 68 atoms): 71 to 126 s each on 16 vCPUs (AMD EPYC).", "optB88-vdW single point on a slab, with a search for lower electronic states, 2 runs (64 to 68 atoms): 18 to 48 s each on 16 vCPUs (AMD EPYC).", "RPBE single point on a slab, with a search for lower electronic states, 2 runs (64 to 68 atoms): 17 to 26 s each on 16 vCPUs (AMD EPYC).", "rev-vdW-DF2 force constants of an adsorbate by finite differences in the DFT code (68 atoms): 257 s on 16 vCPUs (AMD EPYC)."]}